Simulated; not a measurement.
{"material": "ZrN on GaAs(110)", "family": "semiconductors under one contact", "design": {"semiconductor": "GaAs", "face": "(110)", "contact": "ZrN"}, "name": "ZrN on GaAs(110)", "semiconductor": "GaAs", "semiconductor_face": "(110)", "contact": "ZrN", "contact_structure": "rock salt", "contact_space_group": "Fm-3m", "spin": "none, so any magnetic order is left out", "terminating_element": null, "segregated_element": null, "method": "Periodic cells of alternating semiconductor and contact, each with two interfaces and its own orientation of the contact, which takes the strain. The learned potential PET-MAD chose each cell's endings and arrangement. Our DFT code then relaxed all but the semiconductor's middle in r²SCAN (PAW, 480 eV). A barrier joins r²SCAN's Fermi level to the bulk's HSE06 band edges through the electrostatic potential in that middle, with spin–orbit coupling in the valence edge. It and the interface energy are means of the cell's two interfaces. The interface energy is against the bulk semiconductor and the strained contact, whose strain energy is the learned potential's, at the chemical potentials given, which are in the middle of any range that is left free, and against the pure element for any added atoms. That with no reservoir has each cell at the potentials that favour it least, of those that the two crystals allow. A relaxation has settled once its forces are under 0.12 eV/Å and the next step promises under 0.03 eV, or once they are under 0.35 eV/Å and two steps have gained under 0.03 eV.", "check_against_measurements": {"summary": "The calculated electron barriers were compared with 84 published values, for cleanly laid metals and a few silicides on 16 semiconductors, and their difference between two semiconductors under one contact was 0.42 eV off (root mean square), or 0.38 eV without two partly finished cases. Diamond, SiC, GaN and ZnO were then set aside, as their barriers had been 0.6 to 1.2 eV off in separate checks of changing the contact, and on the other eleven it was 0.30 eV off, against 0.58 eV for predicting none, with barriers that were 0.16 eV too low on average, and nearly 0.4 eV on ZnS, ZnTe and CdTe. The difference between two contacts on one III–V crystal was worse than predicting none, and so was that between two nitrides or other such compounds on Si or Ge. On Ge, counting a later comparison, six of the seven contacts that were calculated under 0.35 eV measure 0.49 to 0.60. The ordered alloys, InAs, GaSb, AlSb, AlP, BP, BAs, BeTe, CdSe, the polar faces of CdS, compound contacts on any of these but Si and Ge, hole barriers, interface energies and the effect of changing the face are unchecked.", "properties": {"electron barrier": {"bar": "missed, with an error in a change of 0.42 eV, against a bar of 0.40 and 1.50 for predicting no change, once two partly finished cases are counted", "least_change_taken_as_resolved": "0.45 eV"}}, "failed": {"a barrier's change between two contacts on one III–V crystal": "an error in a change of 0.22 eV, against a bar of 0.40 and 0.17 for predicting no change", "a barrier's change between two nitrides or other such compounds on Si or Ge": "an error in a change of 0.36 eV, against a bar of 0.40 and 0.26 for predicting no change"}}, "notes": ["arsenic's chemical potential is against its layers as r²SCAN relaxed them, which lie much further apart than in grey arsenic", "every interface is clean and at 0 K; the search lets the outer 3 to 4 Å of each crystal mix, which for a reactive metal can take up most or all of the contact, as that may be only 11 Å thick", "the search is short and can miss the lowest arrangement, and the barriers have no image lowering or band bending", "the k-mesh is shifted to leave out the zone's centre, so states at a band's very edge aren't sampled; a negative barrier means that the Fermi level lies in the band, and its size is rough", "VASP supplied the band edges' small steps from the k-mesh to the true extrema, and the spin–orbit shift"], "electron_barrier_eV": 0.67, "hole_barrier_eV": 0.56, "hse06_band_gap_eV": 1.23, "interface_energy_J_per_m2": 1.46, "interface_energy_with_no_reservoir_J_per_m2": 2.09, "values_are": "means over the cells", "cells_without_a_result": 0, "barrier_standard_error_eV": 0.1, "barrier_standard_error_is": "from these cells' scatter", "chemical_potentials_against_the_elements_eV": {"Ga": -0.45, "As": -0.45, "Zr": -1.94, "N": -1.94}, "cells": [{"contact_face": "(111)", "contact_strains_percent": [1.0, -1.1], "area_angstrom2": 91.0, "formula": "As57Ga56N50Zr59", "electron_barrier_eV": 0.41, "hole_barrier_eV": 0.82, "interface_energy_J_per_m2": 1.64, "rough_electron_barriers_at_the_semiconductors_upper_and_lower_faces_from_the_field_in_its_middle_eV": [0.31, 0.51], "k_mesh": [6, 2, 1], "largest_force_eV_per_angstrom": 0.054, "relaxation_settled": true, "thickest_mixed_layer_angstrom": 0.0, "contact_atoms": 109, "contact_atoms_over_3.6_angstrom_from_the_semiconductors": 84, "structure_from_the_learned_potential": {"lattice_angstrom": [[0.0, 5.671, 0.0], [-16.039, 0.0, 0.0], [-4.183, 0.559, 43.906]], "species": ["Zr", "Zr", "Zr", "Zr", "Zr", "Zr", "Zr", "Zr", "Zr", "Zr", "N", "N", "N", "N", "N", "N", "N", "N", "N", "N", "Zr", "Zr", "Zr", "Zr", "Zr", "Zr", "Zr", "Zr", "Zr", "As", "Ga", "As", "As", "As", "Ga", "Ga", "Ga", "Ga", "As", "Ga", "Ga", "Ga", "As", "As", "As", "As", "As", "As", "As", "Ga", "Ga", "Ga", "Ga", "Ga", "Ga", "Ga", "Ga", "As", "As", "As", "As", "Ga", "As", "Ga", "As", "Ga", "As", "Ga", "As", "Ga", "As", "Ga", "As", "Ga", "As", "Ga", "As", "Ga", "As", "Ga", "As", "Ga", "As", "Ga", "As", "Ga", "As", "Ga", "As", "Ga", "As", "Ga", "As", "Ga", "As", "Ga", "As", "Ga", "As", "Ga", "As", "Ga", "As", "Ga", "As", "Ga", "As", "Ga", "As", "Ga", "As", "Ga", "As", "Ga", "As", "Ga", "As", "As", "As", "As", "As", "Ga", "Ga", "Ga", "Ga", "Ga", "Ga", "Ga", "As", "As", "As", "As", "Ga", "Ga", "Ga", "Ga", "As", "As", "As", "Ga", "As", "As", "Zr", "Zr", "Zr", "Zr", "Zr", "Zr", "Zr", "Zr", "Zr", "Zr", "N", "N", "N", "N", "N", "N", "N", "N", "N", "N", "Zr", "Zr", "Zr", "Zr", "Zr", "Zr", "Zr", "Zr", "Zr", "Zr", "N", "N", "N", "N", "N", "N", "N", "N", "N", "N", "Zr", "Zr", "Zr", "Zr", "Zr", "Zr", "Zr", "Zr", "Zr", "Zr", "N", "N", "N", "N", "N", "N", "N", "N", "N", "N", "Zr", "Zr", "Zr", "Zr", "Zr", "Zr", "Zr", "Zr", "Zr", "Zr", "N", "N", "N", "N", "N", "N", "N", "N", "N", "N"], "cartesian_positions_angstrom": [[-9.028, 1.549, -18.924], [-13.829, 4.29, -18.916], [-4.257, 4.412, -18.911], [-12.269, 1.509, -18.912], [-10.646, 4.332, -18.913], [-7.416, 4.397, -18.899], [-1.008, 4.474, -18.879], [-5.804, 1.581, -18.882], [-15.499, 1.518, -18.838], [-2.578, 1.579, -18.836], [-15.402, 5.237, -17.659], [-1.011, 2.614, -17.65], [-12.268, 5.257, -17.621], [-2.639, 5.356, -17.602], [-9.03, 5.324, -17.617], [-10.653, 2.446, -17.613], [-7.439, 2.529, -17.576], [-13.883, 2.42, -17.55], [-4.161, 2.561, -17.534], [-5.811, 5.385, -17.522], [-10.662, 0.532, -16.41], [-13.906, 0.455, -16.347], [-2.577, 3.559, -16.342], [-7.438, 0.649, -16.324], [-9.066, 3.454, -16.315], [-4.118, 0.684, -16.286], [-15.503, 3.376, -16.262], [-5.822, 3.45, -16.256], [-12.255, 3.35, -16.18], [-1.783, 1.747, -14.47], [-0.042, 5.572, -14.371], [-10.113, 1.946, -14.269], [-5.892, 1.424, -14.175], [-13.99, 1.971, -14.155], [-7.319, 4.696, -14.144], [-4.5, 4.766, -14.113], [-12.144, 5.7, -14.092], [-1.94, 2.79, -12.196], [-0.055, 4.419, -12.117], [-10.059, 2.92, -12.012], [-14.091, 3.037, -11.96], [-5.977, 2.616, -11.93], [-12.04, 4.419, -11.998], [-7.938, 4.116, -11.912], [-4.011, 4.072, -11.899], [-1.99, 1.43, -10.109], [-10.02, 1.431, -10.055], [-14.059, 1.486, -10.046], [-5.988, 1.286, -9.94], [-0.012, 5.7, -10.038], [-3.951, 5.626, -9.993], [-8.02, 5.646, -9.988], [-12.049, 5.762, -9.968], [-1.986, 2.81, -8.046], [-10.032, 2.831, -8.019], [-6.003, 2.828, -8.011], [-14.048, 2.855, -8.008], [-0.004, 4.267, -8.037], [-12.034, 4.264, -8.025], [-8.028, 4.226, -8.004], [-3.983, 4.222, -8.0], [-12.029, 0.0, -6.015], [-14.034, 1.418, -6.015], [-8.019, 0.0, -6.015], [-10.024, 1.418, -6.015], [-4.01, 0.0, -6.015], [-6.015, 1.418, -6.015], [0.0, 0.0, -6.015], [-2.005, 1.418, -6.015], [-10.024, 2.835, -4.01], [-12.029, 4.253, -4.01], [-6.015, 2.835, -4.01], [-8.019, 4.253, -4.01], [-2.005, 2.835, -4.01], [-4.01, 4.253, -4.01], [-14.034, 2.835, -4.01], [0.0, 4.253, -4.01], [-8.019, 0.0, -2.005], [-10.024, 1.418, -2.005], [-4.01, 0.0, -2.005], [-6.015, 1.418, -2.005], [0.0, 0.0, -2.005], [-2.005, 1.418, -2.005], [-12.029, 0.0, -2.005], [-14.034, 1.418, -2.005], [-6.015, 2.835, 0.0], [-8.019, 4.253, 0.0], [-2.005, 2.835, 0.0], [-4.01, 4.253, 0.0], [-14.034, 2.835, 0.0], [0.0, 4.253, 0.0], [-10.024, 2.835, 0.0], [-12.029, 4.253, 0.0], [-4.01, 0.0, 2.005], [-6.015, 1.418, 2.005], [0.0, 0.0, 2.005], [-2.005, 1.418, 2.005], [-12.029, 0.0, 2.005], [-14.034, 1.418, 2.005], [-8.019, 0.0, 2.005], [-10.024, 1.418, 2.005], [-2.005, 2.835, 4.01], [-4.01, 4.253, 4.01], [-14.034, 2.835, 4.01], [0.0, 4.253, 4.01], [-10.024, 2.835, 4.01], [-12.029, 4.253, 4.01], [-6.015, 2.835, 4.01], [-8.019, 4.253, 4.01], [0.0, 0.0, 6.015], [-2.005, 1.418, 6.015], [-12.029, 0.0, 6.015], [-14.034, 1.418, 6.015], [-8.019, 0.0, 6.015], [-10.024, 1.418, 6.015], [-4.01, 0.0, 6.015], [-6.015, 1.418, 6.015], [-8.038, 4.258, 7.999], [-12.021, 4.255, 8.006], [-4.024, 4.221, 8.061], [-16.019, 4.222, 8.073], [-10.03, 2.881, 7.941], [-6.043, 2.878, 7.958], [-14.013, 2.858, 7.975], [-1.998, 2.793, 8.092], [-8.078, 5.697, 9.942], [-11.978, 5.694, 9.954], [-4.182, 5.65, 10.039], [-10.026, 1.477, 9.914], [-6.125, 1.487, 9.942], [-13.943, 1.467, 9.967], [-2.004, 1.197, 10.02], [-15.891, 5.604, 10.094], [-13.472, 2.395, 12.16], [-10.0, 2.369, 12.146], [-6.557, 2.334, 12.169], [-11.704, 4.681, 12.209], [-8.211, 4.698, 12.214], [-4.896, 4.691, 12.289], [-1.955, 1.793, 12.341], [-15.095, 4.675, 12.327], [-2.181, 4.441, 12.417], [-10.001, 5.816, 14.232], [-13.266, 5.84, 14.275], [-6.739, 5.847, 14.298], [-11.652, 2.991, 14.34], [-8.35, 2.994, 14.343], [-0.446, 5.824, 14.413], [-3.555, 5.839, 14.468], [-5.104, 3.003, 14.454], [-14.909, 2.996, 14.457], [-1.989, 2.98, 14.673], [-11.614, 1.095, 15.572], [-8.39, 1.098, 15.578], [-10.002, 3.944, 15.573], [-13.248, 3.946, 15.616], [-6.76, 3.946, 15.629], [-14.836, 1.087, 15.669], [-5.188, 1.104, 15.697], [-0.391, 3.969, 15.774], [-3.589, 3.968, 15.786], [-1.99, 1.072, 15.821], [-11.608, 4.898, 16.915], [-8.406, 4.9, 16.922], [-10.006, 2.054, 16.917], [-13.205, 2.048, 16.96], [-6.812, 2.055, 16.974], [-14.802, 4.899, 17.004], [-5.218, 4.9, 17.026], [-0.363, 2.035, 17.079], [-3.616, 2.042, 17.092], [-1.989, 4.899, 17.111], [-6.826, 5.852, 18.317], [-5.226, 3.016, 18.356], [-10.005, 5.849, 18.268], [-8.416, 3.021, 18.288], [-13.187, 5.847, 18.307], [-11.596, 3.017, 18.281], [-0.361, 5.83, 18.384], [-14.788, 3.011, 18.346], [-3.614, 5.833, 18.391], [-1.986, 2.992, 18.403], [-10.007, 3.974, 19.638], [-8.417, 1.14, 19.649], [-13.193, 3.964, 19.659], [-11.596, 1.135, 19.64], [-0.37, 3.949, 19.715], [-14.796, 1.122, 19.684], [-3.61, 3.954, 19.722], [-1.992, 1.115, 19.728], [-6.823, 3.971, 19.671], [-5.222, 1.131, 19.698], [-8.415, 4.933, 20.988], [-6.823, 2.096, 21.001], [-11.595, 4.929, 20.982], [-10.004, 2.097, 20.981], [-14.793, 4.907, 21.006], [-13.188, 2.082, 20.99], [-1.992, 4.891, 21.03], [-0.37, 2.057, 21.021], [-5.221, 4.919, 21.014], [-3.611, 2.068, 21.028], [-11.597, 3.047, 22.314], [-10.006, 5.888, 22.317], [-14.806, 3.019, 22.322], [-13.199, 5.869, 22.315], [-1.996, 3.007, 22.34], [-0.378, 5.843, 22.33], [-5.216, 3.045, 22.348], [-3.604, 5.86, 22.344], [-8.411, 3.054, 22.327], [-6.819, 5.89, 22.332], [-10.012, 3.999, 23.656], [-8.399, 1.184, 23.683], [-13.197, 3.99, 23.663], [-11.594, 1.171, 23.671], [-0.368, 3.938, 23.657], [-14.815, 1.13, 23.672], [-3.608, 3.964, 23.688], [-2.004, 1.108, 23.688], [-6.81, 4.019, 23.685], [-5.21, 1.184, 23.671]]}, "structure_relaxed_in_r2scan": {"lattice_angstrom": [[0.0, 5.671, 0.0], [-16.039, 0.0, 0.0], [-4.226, 0.503, 43.858]], "species": ["Zr", "Zr", "Zr", "Zr", "Zr", "Zr", "Zr", "Zr", "Zr", "Zr", "N", "N", "N", "N", "N", "N", "N", "N", "N", "N", "Zr", "Zr", "Zr", "Zr", "Zr", "Zr", "Zr", "Zr", "Zr", "As", "Ga", "As", "As", "As", "Ga", "Ga", "Ga", "Ga", "As", "Ga", "Ga", "Ga", "As", "As", "As", "As", "As", "As", "As", "Ga", "Ga", "Ga", "Ga", "Ga", "Ga", "Ga", "Ga", "As", "As", "As", "As", "Ga", "As", "Ga", "As", "Ga", "As", "Ga", "As", "Ga", "As", "Ga", "As", "Ga", "As", "Ga", "As", "Ga", "As", "Ga", "As", "Ga", "As", "Ga", "As", "Ga", "As", "Ga", "As", "Ga", "As", "Ga", "As", "Ga", "As", "Ga", "As", "Ga", "As", "Ga", "As", "Ga", "As", "Ga", "As", "Ga", "As", "Ga", "As", "Ga", "As", "Ga", "As", "Ga", "As", "Ga", "As", "As", "As", "As", "As", "Ga", "Ga", "Ga", "Ga", "Ga", "Ga", "Ga", "As", "As", "As", "As", "Ga", "Ga", "Ga", "Ga", "As", "As", "As", "Ga", "As", "As", "Zr", "Zr", "Zr", "Zr", "Zr", "Zr", "Zr", "Zr", "Zr", "Zr", "N", "N", "N", "N", "N", "N", "N", "N", "N", "N", "Zr", "Zr", "Zr", "Zr", "Zr", "Zr", "Zr", "Zr", "Zr", "Zr", "N", "N", "N", "N", "N", "N", "N", "N", "N", "N", "Zr", "Zr", "Zr", "Zr", "Zr", "Zr", "Zr", "Zr", "Zr", "Zr", "N", "N", "N", "N", "N", "N", "N", "N", "N", "N", "Zr", "Zr", "Zr", "Zr", "Zr", "Zr", "Zr", "Zr", "Zr", "Zr", "N", "N", "N", "N", "N", "N", "N", "N", "N", "N"], "cartesian_positions_angstrom": [[-8.988, 1.542, -18.879], [-13.792, 4.29, -18.875], [-4.207, 4.389, -18.853], [-12.241, 1.513, -18.874], [-10.601, 4.345, -18.856], [-7.394, 4.382, -18.85], [-0.985, 4.473, -18.819], [-5.752, 1.566, -18.829], [-15.463, 1.529, -18.803], [-2.545, 1.58, -18.786], [-15.361, 5.265, -17.644], [-0.982, 2.612, -17.631], [-12.229, 5.262, -17.607], [-2.61, 5.374, -17.6], [-8.998, 5.338, -17.602], [-10.627, 2.43, -17.608], [-7.396, 2.525, -17.574], [-13.839, 2.417, -17.541], [-4.136, 2.565, -17.518], [-5.782, 5.379, -17.543], [-10.618, 0.52, -16.36], [-13.84, 0.481, -16.347], [-2.542, 3.542, -16.314], [-7.432, 0.645, -16.323], [-9.024, 3.441, -16.303], [-4.082, 0.697, -16.283], [-15.452, 3.396, -16.286], [-5.798, 3.455, -16.27], [-12.201, 3.345, -16.202], [-1.853, 1.658, -14.447], [-0.25, 5.429, -14.456], [-10.124, 2.016, -14.266], [-5.898, 1.502, -14.163], [-13.878, 2.09, -14.217], [-7.316, 4.711, -14.142], [-4.587, 4.78, -14.104], [-12.155, 5.71, -14.053], [-1.962, 2.748, -12.2], [-0.094, 4.389, -12.122], [-10.074, 2.952, -11.998], [-14.096, 3.055, -11.987], [-5.984, 2.629, -11.896], [-12.05, 4.441, -11.954], [-7.94, 4.126, -11.902], [-4.015, 4.074, -11.902], [-2.01, 1.425, -10.084], [-10.029, 1.451, -10.036], [-14.083, 1.493, -10.058], [-5.994, 1.282, -9.913], [-0.034, 5.685, -10.055], [-3.96, 5.612, -9.996], [-8.035, 5.656, -9.988], [-12.063, 5.782, -9.948], [-1.993, 2.815, -8.046], [-10.037, 2.847, -8.014], [-6.009, 2.834, -8.011], [-14.062, 2.855, -8.019], [-0.012, 4.274, -8.033], [-12.047, 4.269, -8.015], [-8.032, 4.237, -8.0], [-3.99, 4.223, -7.992], [-12.029, 0.0, -6.015], [-14.034, 1.418, -6.015], [-8.019, 0.0, -6.015], [-10.024, 1.418, -6.015], [-4.01, 0.0, -6.015], [-6.015, 1.418, -6.015], [0.0, 0.0, -6.015], [-2.005, 1.418, -6.015], [-10.024, 2.835, -4.01], [-12.029, 4.253, -4.01], [-6.015, 2.835, -4.01], [-8.019, 4.253, -4.01], [-2.005, 2.835, -4.01], [-4.01, 4.253, -4.01], [-14.034, 2.835, -4.01], [0.0, 4.253, -4.01], [-8.019, 0.0, -2.005], [-10.024, 1.418, -2.005], [-4.01, 0.0, -2.005], [-6.015, 1.418, -2.005], [0.0, 0.0, -2.005], [-2.005, 1.418, -2.005], [-12.029, 0.0, -2.005], [-14.034, 1.418, -2.005], [-6.015, 2.835, 0.0], [-8.019, 4.253, 0.0], [-2.005, 2.835, 0.0], [-4.01, 4.253, 0.0], [-14.034, 2.835, 0.0], [0.0, 4.253, 0.0], [-10.024, 2.835, 0.0], [-12.029, 4.253, 0.0], [-4.01, 0.0, 2.005], [-6.015, 1.418, 2.005], [0.0, 0.0, 2.005], [-2.005, 1.418, 2.005], [-12.029, 0.0, 2.005], [-14.034, 1.418, 2.005], [-8.019, 0.0, 2.005], [-10.024, 1.418, 2.005], [-2.005, 2.835, 4.01], [-4.01, 4.253, 4.01], [-14.034, 2.835, 4.01], [0.0, 4.253, 4.01], [-10.024, 2.835, 4.01], [-12.029, 4.253, 4.01], [-6.015, 2.835, 4.01], [-8.019, 4.253, 4.01], [0.0, 0.0, 6.015], [-2.005, 1.418, 6.015], [-12.029, 0.0, 6.015], [-14.034, 1.418, 6.015], [-8.019, 0.0, 6.015], [-10.024, 1.418, 6.015], [-4.01, 0.0, 6.015], [-6.015, 1.418, 6.015], [-8.034, 4.256, 7.991], [-12.011, 4.26, 7.994], [-4.034, 4.239, 8.052], [-16.012, 4.238, 8.05], [-10.024, 2.87, 7.957], [-6.04, 2.863, 7.974], [-14.003, 2.864, 7.974], [-2.004, 2.817, 8.089], [-8.069, 5.679, 9.961], [-11.972, 5.685, 9.966], [-4.164, 5.657, 10.067], [-10.019, 1.471, 9.936], [-6.128, 1.487, 9.972], [-13.917, 1.488, 9.969], [-2.003, 1.231, 10.005], [-15.881, 5.657, 10.062], [-13.48, 2.472, 12.157], [-10.0, 2.359, 12.181], [-6.586, 2.446, 12.168], [-11.809, 4.661, 12.218], [-8.245, 4.692, 12.228], [-4.843, 4.702, 12.313], [-1.983, 1.688, 12.361], [-15.18, 4.717, 12.31], [-1.994, 4.509, 12.389], [-10.008, 5.784, 14.255], [-13.28, 5.824, 14.309], [-6.757, 5.817, 14.317], [-11.662, 2.962, 14.369], [-8.374, 2.968, 14.375], [-0.432, 5.815, 14.463], [-3.569, 5.812, 14.468], [-5.13, 2.986, 14.471], [-14.909, 2.987, 14.47], [-1.999, 2.976, 14.632], [-11.623, 1.072, 15.62], [-8.409, 1.076, 15.626], [-10.017, 3.916, 15.641], [-13.259, 3.932, 15.673], [-6.778, 3.929, 15.683], [-14.844, 1.084, 15.718], [-5.189, 1.087, 15.726], [-0.397, 3.948, 15.817], [-3.6, 3.95, 15.82], [-2.001, 1.058, 15.825], [-11.625, 4.88, 16.916], [-8.407, 4.886, 16.926], [-10.018, 2.031, 16.917], [-13.221, 2.029, 16.948], [-6.814, 2.034, 16.949], [-14.819, 4.878, 17.008], [-5.215, 4.878, 17.014], [-0.382, 2.036, 17.058], [-3.613, 2.042, 17.063], [-2.0, 4.883, 17.081], [-6.832, 5.833, 18.321], [-5.232, 2.99, 18.362], [-10.016, 5.823, 18.278], [-8.425, 2.989, 18.293], [-13.198, 5.825, 18.317], [-11.607, 2.989, 18.291], [-0.379, 5.818, 18.385], [-14.807, 2.986, 18.364], [-3.621, 5.82, 18.388], [-1.995, 2.977, 18.406], [-10.018, 3.94, 19.668], [-8.42, 1.1, 19.682], [-13.199, 3.922, 19.689], [-11.608, 1.095, 19.672], [-0.386, 3.926, 19.734], [-14.803, 1.089, 19.704], [-3.61, 3.922, 19.746], [-2.003, 1.087, 19.751], [-6.834, 3.924, 19.704], [-5.234, 1.1, 19.712], [-8.416, 4.898, 20.992], [-6.821, 2.054, 21.006], [-11.609, 4.891, 20.975], [-10.013, 2.059, 20.985], [-14.81, 4.866, 20.995], [-13.202, 2.048, 20.992], [-2.001, 4.858, 21.023], [-0.38, 2.029, 21.01], [-5.226, 4.884, 21.022], [-3.631, 2.037, 21.022], [-11.604, 3.008, 22.274], [-10.017, 5.84, 22.274], [-14.82, 2.98, 22.294], [-13.213, 5.832, 22.27], [-2.004, 2.975, 22.305], [-0.389, 5.807, 22.301], [-5.219, 3.0, 22.324], [-3.597, 5.829, 22.307], [-8.414, 3.015, 22.282], [-6.824, 5.86, 22.299], [-10.026, 3.951, 23.639], [-8.417, 1.125, 23.666], [-13.209, 3.932, 23.64], [-11.602, 1.114, 23.654], [-0.368, 3.9, 23.629], [-14.817, 1.075, 23.656], [-3.613, 3.93, 23.666], [-2.012, 1.073, 23.669], [-6.822, 3.976, 23.659], [-5.221, 1.129, 23.651]]}}, {"contact_face": "(100)", "contact_strains_percent": [1.0, -4.8], "area_angstrom2": 90.9, "formula": "As56Ga56N54Zr55", "electron_barrier_eV": 0.65, "hole_barrier_eV": 0.57, "interface_energy_J_per_m2": 1.24, "rough_electron_barriers_at_the_semiconductors_upper_and_lower_faces_from_the_field_in_its_middle_eV": [0.74, 0.56], "k_mesh": [4, 4, 1], "largest_force_eV_per_angstrom": 0.101, "relaxation_settled": true, "thickest_mixed_layer_angstrom": 0.0, "contact_atoms": 109, "contact_atoms_over_3.6_angstrom_from_the_semiconductors": 73, "structure_from_the_learned_potential": {"lattice_angstrom": [[8.019, 5.671, 0.0], [-8.019, 5.671, 0.0], [3.555, 2.286, 43.358]], "species": ["N", "N", "N", "Zr", "Zr", "Zr", "Zr", "Zr", "Zr", "N", "Zr", "Zr", "N", "N", "N", "N", "Zr", "N", "N", "N", "N", "N", "N", "N", "Zr", "N", "N", "Zr", "Zr", "Zr", "Zr", "Zr", "Zr", "Zr", "Zr", "N", "Zr", "As", "Ga", "Ga", "Ga", "Ga", "As", "As", "As", "As", "As", "As", "As", "Ga", "Ga", "Ga", "Ga", "Ga", "Ga", "Ga", "Ga", "As", "As", "As", "As", "Ga", "As", "Ga", "As", "Ga", "As", "Ga", "As", "Ga", "As", "Ga", "As", "Ga", "As", "Ga", "As", "Ga", "As", "Ga", "As", "Ga", "As", "Ga", "As", "Ga", "As", "Ga", "As", "Ga", "As", "Ga", "As", "Ga", "As", "Ga", "As", "Ga", "As", "Ga", "As", "Ga", "As", "Ga", "As", "Ga", "As", "Ga", "As", "Ga", "As", "Ga", "As", "Ga", "As", "Ga", "As", "As", "As", "As", "As", "Ga", "Ga", "Ga", "Ga", "Ga", "Ga", "Ga", "Ga", "As", "As", "As", "As", "As", "As", "As", "Ga", "As", "Ga", "Ga", "Ga", "Ga", "Ga", "As", "As", "As", "Ga", "Ga", "As", "Zr", "Zr", "Zr", "Zr", "Zr", "Zr", "N", "Zr", "Zr", "N", "N", "N", "N", "N", "N", "N", "Zr", "N", "N", "N", "N", "Zr", "Zr", "Zr", "Zr", "N", "N", "Zr", "Zr", "N", "N", "Zr", "N", "Zr", "Zr", "N", "N", "N", "N", "N", "N", "N", "N", "N", "N", "Zr", "Zr", "Zr", "Zr", "Zr", "Zr", "Zr", "Zr", "Zr", "N", "N", "N", "N", "N", "N", "N", "N", "N", "Zr", "Zr", "Zr", "Zr", "Zr", "Zr", "Zr", "Zr", "Zr"], "cartesian_positions_angstrom": [[-1.839, 2.007, -17.171], [4.4, 5.159, -17.175], [2.611, 2.636, -17.169], [-3.171, 8.626, -17.249], [2.167, 4.85, -17.246], [0.387, 2.319, -17.242], [6.631, 5.465, -17.239], [1.279, 9.263, -17.231], [-2.283, 4.221, -17.234], [-0.054, 4.531, -17.162], [-0.498, 6.746, -17.231], [-4.958, 6.103, -17.222], [1.732, 7.058, -17.138], [-4.506, 3.903, -17.133], [-0.945, 8.939, -17.133], [-7.182, 5.788, -17.113], [3.955, 7.368, -17.167], [-2.722, 6.429, -17.103], [-3.207, 8.629, -15.042], [1.291, 9.273, -15.017], [2.145, 4.841, -15.008], [-2.257, 4.239, -15.001], [6.62, 5.468, -14.994], [0.369, 2.32, -14.988], [-1.799, 1.99, -14.912], [-0.471, 6.725, -14.955], [-4.956, 6.119, -14.956], [4.401, 5.107, -14.883], [1.705, 7.062, -14.873], [2.611, 2.634, -14.866], [-2.712, 6.446, -14.826], [-0.056, 4.54, -14.845], [-7.198, 5.779, -14.787], [-4.497, 3.949, -14.803], [-0.943, 8.938, -14.734], [3.972, 7.346, -14.732], [4.03, 7.186, -12.452], [0.033, 10.121, -12.186], [1.747, 8.48, -12.139], [-2.015, 8.357, -12.163], [-1.74, 2.88, -12.1], [2.022, 2.713, -12.096], [4.073, 4.345, -12.116], [-3.958, 4.266, -12.074], [0.138, 4.348, -12.047], [-6.012, 7.087, -10.023], [-1.998, 7.107, -10.047], [5.988, 7.106, -10.033], [2.033, 7.112, -10.025], [-0.023, 11.354, -10.049], [-4.019, 5.669, -10.034], [0.004, 5.688, -10.038], [4.009, 5.593, -9.957], [1.976, 2.811, -8.023], [-1.978, 8.484, -8.029], [-2.013, 2.852, -8.01], [2.031, 8.526, -8.009], [0.005, 9.923, -8.046], [0.001, 4.261, -8.032], [-3.999, 4.265, -8.027], [4.009, 4.199, -7.992], [-4.01, 5.671, -6.015], [2.005, 7.088, -6.015], [0.0, 0.0, -6.015], [-2.005, 7.088, -6.015], [0.0, 5.671, -6.015], [-2.005, 1.418, -6.015], [4.01, 5.671, -6.015], [2.005, 1.418, -6.015], [-2.005, 8.506, -4.01], [-4.01, 4.253, -4.01], [2.005, 2.835, -4.01], [0.0, 9.924, -4.01], [2.005, 8.506, -4.01], [0.0, 4.253, -4.01], [-2.005, 2.835, -4.01], [4.01, 4.253, -4.01], [-8.019, 5.671, -2.005], [-2.005, 7.088, -2.005], [4.01, 5.671, -2.005], [2.005, 1.418, -2.005], [-4.01, 5.671, -2.005], [2.005, 7.088, -2.005], [0.0, 5.671, -2.005], [6.015, 7.088, -2.005], [2.005, 2.835, 0.0], [0.0, 9.924, 0.0], [-2.005, 2.835, 0.0], [4.01, 4.253, 0.0], [-2.005, 8.506, 0.0], [-4.01, 4.253, 0.0], [2.005, 8.506, 0.0], [0.0, 4.253, 0.0], [4.01, 5.671, 2.005], [-6.015, 7.088, 2.005], [0.0, 5.671, 2.005], [-2.005, 1.418, 2.005], [0.0, 0.0, 2.005], [-2.005, 7.088, 2.005], [-4.01, 5.671, 2.005], [2.005, 7.088, 2.005], [-2.005, 2.835, 4.01], [4.01, 4.253, 4.01], [2.005, 8.506, 4.01], [0.0, 4.253, 4.01], [2.005, 2.835, 4.01], [0.0, 9.924, 4.01], [-2.005, 8.506, 4.01], [-4.01, 4.253, 4.01], [0.0, 5.671, 6.015], [-2.005, 1.418, 6.015], [-4.01, 5.671, 6.015], [2.005, 7.088, 6.015], [4.01, 5.671, 6.015], [-6.015, 7.088, 6.015], [0.0, 0.0, 6.015], [-2.005, 7.088, 6.015], [-0.003, 9.907, 8.006], [-4.009, 4.247, 8.009], [4.006, 4.25, 8.021], [-0.004, 4.255, 8.024], [2.008, 8.499, 8.026], [-2.002, 2.829, 8.024], [1.996, 2.832, 8.028], [-2.013, 8.498, 8.035], [-4.014, 5.697, 9.982], [-0.015, 11.318, 10.0], [4.019, 5.664, 10.033], [0.002, 5.675, 10.033], [2.007, 7.082, 10.036], [-6.035, 7.08, 10.033], [6.023, 7.094, 10.036], [-2.006, 7.092, 10.059], [-4.008, 4.261, 11.953], [-0.062, 9.838, 12.006], [3.978, 4.27, 12.045], [2.005, 8.511, 12.032], [0.039, 4.303, 12.058], [-1.986, 2.903, 12.012], [2.001, 2.839, 12.038], [-2.132, 8.437, 12.129], [0.002, 0.309, 13.564], [-4.083, 5.398, 14.074], [6.001, 7.176, 14.028], [2.228, 7.314, 14.134], [-5.953, 7.09, 14.085], [0.028, 5.594, 14.151], [4.009, 5.533, 14.16], [-1.945, 7.113, 14.211], [3.041, 9.019, 16.593], [1.274, 6.487, 16.625], [-3.189, 5.873, 16.705], [5.734, 7.138, 16.808], [-0.498, 3.998, 16.826], [-1.422, 8.373, 16.83], [0.803, 8.713, 16.893], [2.143, 2.089, 16.861], [3.948, 4.601, 16.872], [6.188, 4.909, 16.912], [-2.724, 3.659, 16.929], [1.746, 4.277, 16.945], [-3.666, 8.086, 16.952], [-0.072, 1.79, 16.954], [3.506, 6.842, 16.991], [-5.435, 5.555, 16.992], [0.38, 10.918, 16.97], [-0.971, 6.194, 17.037], [-0.512, 3.991, 19.101], [-1.403, 8.386, 19.118], [-3.186, 5.87, 19.116], [-2.757, 3.675, 19.189], [3.484, 6.832, 19.201], [0.84, 8.687, 19.198], [-5.394, 5.54, 19.213], [5.72, 7.139, 19.123], [1.271, 6.503, 19.118], [1.716, 4.311, 19.218], [-0.957, 6.187, 19.22], [2.16, 2.088, 19.147], [0.381, 10.906, 19.132], [6.159, 4.926, 19.219], [3.94, 4.621, 19.152], [-3.635, 8.073, 19.23], [-0.074, 1.79, 19.233], [3.053, 9.022, 19.092], [1.715, 4.298, 21.533], [3.496, 6.819, 21.521], [-2.739, 3.669, 21.523], [-3.629, 8.077, 21.537], [6.17, 4.929, 21.527], [-0.067, 1.778, 21.538], [-0.956, 6.187, 21.54], [0.828, 8.704, 21.522], [-5.41, 5.556, 21.526], [-1.401, 8.393, 21.508], [0.378, 10.91, 21.491], [2.159, 2.092, 21.513], [1.269, 6.505, 21.53], [3.053, 9.023, 21.526], [-3.185, 5.871, 21.528], [3.943, 4.614, 21.509], [5.724, 7.138, 21.507], [-0.513, 3.983, 21.514], [3.944, 4.613, 23.807], [5.728, 7.133, 23.801], [-0.51, 3.984, 23.848], [-1.401, 8.393, 23.812], [0.38, 10.914, 23.796], [2.162, 2.092, 23.809], [1.271, 6.502, 23.816], [3.055, 9.024, 23.813], [-3.183, 5.873, 23.817], [0.826, 8.709, 23.826], [-5.412, 5.557, 23.815], [-3.629, 8.077, 23.826], [3.498, 6.822, 23.821], [-2.737, 3.67, 23.835], [-0.956, 6.19, 23.838], [6.17, 4.925, 23.818], [-0.067, 1.78, 23.827], [1.714, 4.299, 23.835]]}, "structure_relaxed_in_r2scan": {"lattice_angstrom": [[8.019, 5.671, 0.0], [-8.019, 5.671, 0.0], [3.564, 2.306, 43.358]], "species": ["N", "N", "N", "Zr", "Zr", "Zr", "Zr", "Zr", "Zr", "N", "Zr", "Zr", "N", "N", "N", "N", "Zr", "N", "N", "N", "N", "N", "N", "N", "Zr", "N", "N", "Zr", "Zr", "Zr", "Zr", "Zr", "Zr", "Zr", "Zr", "N", "Zr", "As", "Ga", "Ga", "Ga", "Ga", "As", "As", "As", "As", "As", "As", "As", "Ga", "Ga", "Ga", "Ga", "Ga", "Ga", "Ga", "Ga", "As", "As", "As", "As", "Ga", "As", "Ga", "As", "Ga", "As", "Ga", "As", "Ga", "As", "Ga", "As", "Ga", "As", "Ga", "As", "Ga", "As", "Ga", "As", "Ga", "As", "Ga", "As", "Ga", "As", "Ga", "As", "Ga", "As", "Ga", "As", "Ga", "As", "Ga", "As", "Ga", "As", "Ga", "As", "Ga", "As", "Ga", "As", "Ga", "As", "Ga", "As", "Ga", "As", "Ga", "As", "Ga", "As", "Ga", "As", "As", "As", "As", "As", "Ga", "Ga", "Ga", "Ga", "Ga", "Ga", "Ga", "Ga", "As", "As", "As", "As", "As", "As", "As", "Ga", "As", "Ga", "Ga", "Ga", "Ga", "Ga", "As", "As", "As", "Ga", "Ga", "As", "Zr", "Zr", "Zr", "Zr", "Zr", "Zr", "N", "Zr", "Zr", "N", "N", "N", "N", "N", "N", "N", "Zr", "N", "N", "N", "N", "Zr", "Zr", "Zr", "Zr", "N", "N", "Zr", "Zr", "N", "N", "Zr", "N", "Zr", "Zr", "N", "N", "N", "N", "N", "N", "N", "N", "N", "N", "Zr", "Zr", "Zr", "Zr", "Zr", "Zr", "Zr", "Zr", "Zr", "N", "N", "N", "N", "N", "N", "N", "N", "N", "Zr", "Zr", "Zr", "Zr", "Zr", "Zr", "Zr", "Zr", "Zr"], "cartesian_positions_angstrom": [[-1.846, 1.992, -17.18], [4.389, 5.142, -17.19], [2.599, 2.627, -17.18], [-3.19, 8.61, -17.234], [2.156, 4.835, -17.232], [0.378, 2.305, -17.23], [6.623, 5.452, -17.237], [1.273, 9.253, -17.225], [-2.289, 4.205, -17.221], [-0.066, 4.513, -17.155], [-0.504, 6.723, -17.217], [-4.96, 6.091, -17.222], [1.718, 7.043, -17.155], [-4.517, 3.888, -17.152], [-0.954, 8.922, -17.127], [-7.195, 5.777, -17.118], [3.943, 7.351, -17.113], [-2.734, 6.411, -17.111], [-3.222, 8.603, -15.042], [1.292, 9.251, -15.007], [2.14, 4.823, -14.997], [-2.264, 4.226, -14.992], [6.601, 5.453, -14.991], [0.362, 2.299, -14.973], [-1.81, 1.967, -14.915], [-0.487, 6.71, -14.947], [-4.971, 6.104, -14.958], [4.39, 5.098, -14.881], [1.695, 7.067, -14.869], [2.593, 2.595, -14.888], [-2.716, 6.447, -14.798], [-0.062, 4.524, -14.845], [-7.207, 5.742, -14.786], [-4.496, 3.935, -14.817], [-0.962, 8.923, -14.772], [3.962, 7.333, -14.725], [4.022, 7.198, -12.476], [-0.012, 10.133, -12.198], [1.714, 8.497, -12.123], [-2.033, 8.376, -12.175], [-1.712, 2.888, -12.099], [2.041, 2.721, -12.135], [4.075, 4.407, -12.11], [-3.986, 4.263, -12.073], [0.151, 4.384, -12.055], [-6.008, 7.102, -10.034], [-2.002, 7.115, -10.047], [6.013, 7.127, -10.02], [2.038, 7.113, -10.011], [-0.008, 11.354, -10.055], [-4.016, 5.678, -10.038], [0.009, 5.701, -10.03], [4.04, 5.62, -9.935], [1.982, 2.814, -8.026], [-1.981, 8.486, -8.026], [-2.003, 2.86, -8.004], [2.029, 8.53, -8.007], [0.004, 9.928, -8.044], [0.006, 4.268, -8.029], [-3.996, 4.272, -8.024], [4.013, 4.205, -7.984], [-4.01, 5.671, -6.015], [2.005, 7.088, -6.015], [0.0, 0.0, -6.015], [-2.005, 7.088, -6.015], [0.0, 5.671, -6.015], [-2.005, 1.418, -6.015], [4.01, 5.671, -6.015], [2.005, 1.418, -6.015], [-2.005, 8.506, -4.01], [-4.01, 4.253, -4.01], [2.005, 2.835, -4.01], [0.0, 9.924, -4.01], [2.005, 8.506, -4.01], [0.0, 4.253, -4.01], [-2.005, 2.835, -4.01], [4.01, 4.253, -4.01], [-8.019, 5.671, -2.005], [-2.005, 7.088, -2.005], [4.01, 5.671, -2.005], [2.005, 1.418, -2.005], [-4.01, 5.671, -2.005], [2.005, 7.088, -2.005], [0.0, 5.671, -2.005], [6.015, 7.088, -2.005], [2.005, 2.835, 0.0], [0.0, 9.924, 0.0], [-2.005, 2.835, 0.0], [4.01, 4.253, 0.0], [-2.005, 8.506, 0.0], [-4.01, 4.253, 0.0], [2.005, 8.506, 0.0], [0.0, 4.253, 0.0], [4.01, 5.671, 2.005], [-6.015, 7.088, 2.005], [0.0, 5.671, 2.005], [-2.005, 1.418, 2.005], [0.0, 0.0, 2.005], [-2.005, 7.088, 2.005], [-4.01, 5.671, 2.005], [2.005, 7.088, 2.005], [-2.005, 2.835, 4.01], [4.01, 4.253, 4.01], [2.005, 8.506, 4.01], [0.0, 4.253, 4.01], [2.005, 2.835, 4.01], [0.0, 9.924, 4.01], [-2.005, 8.506, 4.01], [-4.01, 4.253, 4.01], [0.0, 5.671, 6.015], [-2.005, 1.418, 6.015], [-4.01, 5.671, 6.015], [2.005, 7.088, 6.015], [4.01, 5.671, 6.015], [-6.015, 7.088, 6.015], [0.0, 0.0, 6.015], [-2.005, 7.088, 6.015], [-0.003, 9.907, 8.0], [-4.012, 4.252, 8.005], [4.006, 4.255, 8.02], [-0.007, 4.26, 8.024], [2.01, 8.5, 8.025], [-2.006, 2.836, 8.018], [1.995, 2.839, 8.023], [-2.015, 8.5, 8.034], [-4.013, 5.695, 9.984], [-0.018, 11.331, 9.984], [4.007, 5.658, 10.039], [-0.004, 5.677, 10.034], [2.003, 7.082, 10.031], [-6.034, 7.085, 10.028], [6.013, 7.093, 10.028], [-2.011, 7.096, 10.054], [-4.015, 4.261, 11.951], [-0.057, 9.854, 11.984], [3.982, 4.275, 12.061], [2.008, 8.518, 12.02], [0.028, 4.31, 12.066], [-1.989, 2.905, 11.996], [1.996, 2.851, 12.03], [-2.112, 8.446, 12.124], [-0.029, 0.334, 13.542], [-4.102, 5.396, 14.092], [5.969, 7.182, 14.026], [2.18, 7.331, 14.138], [-5.969, 7.089, 14.084], [0.017, 5.63, 14.174], [3.994, 5.572, 14.174], [-1.98, 7.117, 14.207], [3.052, 9.02, 16.465], [1.272, 6.486, 16.641], [-3.192, 5.861, 16.736], [5.74, 7.15, 16.796], [-0.481, 4.013, 16.819], [-1.424, 8.36, 16.8], [0.824, 8.722, 16.907], [2.154, 2.097, 16.832], [3.96, 4.601, 16.866], [6.192, 4.913, 16.9], [-2.741, 3.667, 16.916], [1.754, 4.282, 16.944], [-3.665, 8.088, 16.939], [-0.058, 1.79, 16.953], [3.509, 6.877, 16.99], [-5.436, 5.533, 16.984], [0.381, 10.92, 16.963], [-0.965, 6.204, 17.029], [-0.513, 3.998, 19.08], [-1.397, 8.399, 19.106], [-3.184, 5.87, 19.105], [-2.753, 3.673, 19.187], [3.49, 6.848, 19.176], [0.846, 8.69, 19.182], [-5.39, 5.548, 19.194], [5.722, 7.14, 19.108], [1.277, 6.506, 19.108], [1.723, 4.312, 19.209], [-0.956, 6.197, 19.196], [2.161, 2.096, 19.127], [0.384, 10.912, 19.12], [6.162, 4.93, 19.202], [3.941, 4.634, 19.135], [-3.629, 8.076, 19.214], [-0.072, 1.794, 19.216], [3.054, 9.033, 19.161], [1.713, 4.308, 21.553], [3.494, 6.83, 21.527], [-2.746, 3.677, 21.547], [-3.63, 8.086, 21.552], [6.169, 4.937, 21.542], [-0.064, 1.785, 21.55], [-0.949, 6.188, 21.544], [0.833, 8.709, 21.534], [-5.407, 5.555, 21.536], [-1.405, 8.4, 21.476], [0.383, 10.914, 21.454], [2.164, 2.092, 21.49], [1.27, 6.51, 21.518], [3.054, 9.034, 21.53], [-3.184, 5.884, 21.505], [3.948, 4.615, 21.47], [5.726, 7.144, 21.478], [-0.513, 3.988, 21.454], [3.942, 4.62, 23.78], [5.73, 7.139, 23.791], [-0.51, 3.987, 23.829], [-1.401, 8.392, 23.786], [0.38, 10.924, 23.773], [2.158, 2.097, 23.796], [1.269, 6.509, 23.812], [3.052, 9.033, 23.809], [-3.183, 5.877, 23.808], [0.822, 8.713, 23.84], [-5.413, 5.567, 23.844], [-3.631, 8.081, 23.849], [3.501, 6.823, 23.848], [-2.73, 3.675, 23.852], [-0.953, 6.191, 23.849], [6.171, 4.926, 23.841], [-0.073, 1.786, 23.834], [1.711, 4.306, 23.844]]}}, {"contact_face": "(110)", "contact_strains_percent": [1.0, 1.0], "area_angstrom2": 45.5, "formula": "As25Ga24N22Zr24", "electron_barrier_eV": 0.85, "hole_barrier_eV": 0.38, "interface_energy_J_per_m2": 1.75, "k_mesh": [6, 4, 1], "largest_force_eV_per_angstrom": 0.108, "relaxation_settled": true, "thickest_mixed_layer_angstrom": 0.0, "contact_atoms": 46, "contact_atoms_over_3.6_angstrom_from_the_semiconductors": 32, "structure_from_the_learned_potential": {"lattice_angstrom": [[0.0, 5.671, 0.0], [-8.019, 0.0, 0.0], [-2.577, -0.171, 38.023]], "species": ["Zr", "N", "N", "N", "Zr", "Zr", "Zr", "Zr", "Zr", "N", "N", "N", "N", "N", "Zr", "Zr", "Zr", "As", "As", "Ga", "As", "Ga", "Ga", "Ga", "As", "As", "Ga", "As", "Ga", "As", "Ga", "As", "Ga", "As", "Ga", "As", "Ga", "As", "Ga", "As", "Ga", "As", "Ga", "As", "Ga", "As", "Ga", "As", "Ga", "As", "Ga", "As", "Ga", "As", "As", "As", "Ga", "Ga", "Ga", "Ga", "As", "As", "As", "As", "Ga", "Ga", "Zr", "Zr", "Zr", "N", "N", "N", "Zr", "N", "N", "Zr", "Zr", "Zr", "N", "N", "Zr", "N", "Zr", "N", "N", "N", "Zr", "Zr", "Zr", "N", "N", "N", "Zr", "Zr", "Zr"], "cartesian_positions_angstrom": [[-4.739, 4.033, -15.828], [-6.082, 5.916, -15.837], [-0.729, 4.037, -15.802], [-3.361, 2.175, -15.811], [-2.046, 5.93, -15.754], [-7.435, 2.147, -15.778], [-7.391, 4.95, -14.184], [-4.729, 1.212, -14.196], [-2.062, 3.132, -14.137], [-0.731, 1.204, -14.091], [-3.405, 4.998, -14.081], [-6.075, 3.053, -14.102], [-5.995, 5.853, -12.856], [-3.475, 2.237, -12.804], [-4.703, 4.063, -12.618], [-2.207, 6.171, -12.462], [-7.273, 1.902, -12.569], [-0.61, 4.075, -11.798], [-5.946, 1.493, -10.123], [-3.986, 5.547, -10.178], [-1.98, 1.466, -9.962], [-8.029, 5.747, -9.851], [-5.993, 2.79, -8.047], [-2.037, 2.897, -7.981], [-4.038, 4.28, -8.058], [-7.989, 4.21, -7.978], [-4.01, 0.0, -6.015], [-6.015, 1.418, -6.015], [0.0, 0.0, -6.015], [-2.005, 1.418, -6.015], [-2.005, 2.835, -4.01], [-4.01, 4.253, -4.01], [-6.015, 2.835, -4.01], [0.0, 4.253, -4.01], [0.0, 0.0, -2.005], [-2.005, 1.418, -2.005], [-4.01, 0.0, -2.005], [-6.015, 1.418, -2.005], [-6.015, 2.835, 0.0], [0.0, 4.253, 0.0], [-2.005, 2.835, 0.0], [-4.01, 4.253, 0.0], [-4.01, 0.0, 2.005], [-6.015, 1.418, 2.005], [0.0, 0.0, 2.005], [-2.005, 1.418, 2.005], [-2.005, 2.835, 4.01], [-4.01, 4.253, 4.01], [-6.015, 2.835, 4.01], [0.0, 4.253, 4.01], [0.0, 0.0, 6.015], [-2.005, 1.418, 6.015], [-4.01, 0.0, 6.015], [-6.015, 1.418, 6.015], [-8.022, 4.209, 7.98], [-4.003, 4.282, 8.036], [-5.985, 2.836, 8.005], [-2.025, 2.833, 8.052], [-0.062, 5.676, 9.898], [-3.988, 5.68, 10.069], [-6.055, 1.39, 9.982], [-1.992, 1.458, 10.138], [-3.846, 4.032, 11.94], [-0.012, 4.553, 12.038], [-6.256, 2.742, 12.004], [-1.633, 2.52, 12.419], [-2.139, 5.029, 14.006], [-7.208, 0.765, 14.057], [-4.599, 2.899, 14.217], [-3.38, 1.055, 14.318], [-5.982, 4.825, 14.438], [-0.619, 5.76, 15.64], [-1.956, 1.995, 15.673], [-3.289, 3.9, 15.679], [-5.972, 1.964, 15.714], [-4.643, 5.767, 15.776], [-7.269, 3.881, 15.817], [-1.936, 4.816, 17.299], [-3.256, 1.058, 17.368], [-6.008, 4.793, 17.398], [-7.346, 1.058, 17.327], [-0.643, 2.918, 17.386], [-4.622, 2.921, 17.405], [-5.976, 1.975, 18.979], [-3.283, 3.88, 18.965], [-0.632, 5.758, 18.978], [-4.641, 5.756, 19.01], [-1.962, 1.986, 18.986], [-7.323, 3.861, 19.011], [-5.966, 4.82, 20.616], [-3.306, 1.03, 20.612], [-0.638, 2.914, 20.619], [-4.63, 2.931, 20.609], [-1.979, 4.809, 20.599], [-7.309, 1.033, 20.588]]}, "structure_relaxed_in_r2scan": {"lattice_angstrom": [[0.0, 5.671, 0.0], [-8.019, 0.0, 0.0], [-2.586, -0.175, 38.006]], "species": ["Zr", "N", "N", "N", "Zr", "Zr", "Zr", "Zr", "Zr", "N", "N", "N", "N", "N", "Zr", "Zr", "Zr", "As", "As", "Ga", "As", "Ga", "Ga", "Ga", "As", "As", "Ga", "As", "Ga", "As", "Ga", "As", "Ga", "As", "Ga", "As", "Ga", "As", "Ga", "As", "Ga", "As", "Ga", "As", "Ga", "As", "Ga", "As", "Ga", "As", "Ga", "As", "Ga", "As", "As", "As", "Ga", "Ga", "Ga", "Ga", "As", "As", "As", "As", "Ga", "Ga", "Zr", "Zr", "Zr", "N", "N", "N", "Zr", "N", "N", "Zr", "Zr", "Zr", "N", "N", "Zr", "N", "Zr", "N", "N", "N", "Zr", "Zr", "Zr", "N", "N", "N", "Zr", "Zr", "Zr"], "cartesian_positions_angstrom": [[-4.733, 4.018, -15.794], [-6.072, 5.922, -15.838], [-0.719, 4.028, -15.804], [-3.37, 2.161, -15.814], [-2.041, 5.936, -15.719], [-7.414, 2.138, -15.766], [-7.371, 4.961, -14.18], [-4.71, 1.2, -14.197], [-2.038, 3.131, -14.142], [-0.716, 1.196, -14.105], [-3.386, 4.999, -14.083], [-6.07, 3.044, -14.12], [-5.982, 5.853, -12.846], [-3.452, 2.214, -12.819], [-4.686, 4.058, -12.619], [-2.191, 6.187, -12.448], [-7.253, 1.914, -12.58], [-0.611, 4.073, -11.831], [-5.953, 1.52, -10.124], [-4.038, 5.531, -10.186], [-2.031, 1.422, -9.938], [-8.035, 5.763, -9.86], [-5.999, 2.794, -8.043], [-2.043, 2.89, -7.989], [-4.046, 4.281, -8.047], [-7.992, 4.215, -7.988], [-4.01, 0.0, -6.015], [-6.015, 1.418, -6.015], [0.0, 0.0, -6.015], [-2.005, 1.418, -6.015], [-2.005, 2.835, -4.01], [-4.01, 4.253, -4.01], [-6.015, 2.835, -4.01], [0.0, 4.253, -4.01], [0.0, 0.0, -2.005], [-2.005, 1.418, -2.005], [-4.01, 0.0, -2.005], [-6.015, 1.418, -2.005], [-6.015, 2.835, 0.0], [0.0, 4.253, 0.0], [-2.005, 2.835, 0.0], [-4.01, 4.253, 0.0], [-4.01, 0.0, 2.005], [-6.015, 1.418, 2.005], [0.0, 0.0, 2.005], [-2.005, 1.418, 2.005], [-2.005, 2.835, 4.01], [-4.01, 4.253, 4.01], [-6.015, 2.835, 4.01], [0.0, 4.253, 4.01], [0.0, 0.0, 6.015], [-2.005, 1.418, 6.015], [-4.01, 0.0, 6.015], [-6.015, 1.418, 6.015], [-8.019, 4.216, 7.987], [-4.003, 4.293, 8.034], [-5.981, 2.84, 8.005], [-2.03, 2.842, 8.046], [-0.054, 5.699, 9.905], [-3.982, 5.681, 10.083], [-6.044, 1.413, 9.98], [-1.985, 1.477, 10.106], [-3.819, 4.045, 11.965], [-0.001, 4.606, 12.062], [-6.291, 2.756, 12.021], [-1.589, 2.55, 12.387], [-2.147, 4.996, 14.052], [-7.202, 0.755, 14.126], [-4.618, 2.909, 14.24], [-3.386, 1.033, 14.338], [-5.969, 4.766, 14.443], [-0.622, 5.735, 15.647], [-1.944, 1.966, 15.675], [-3.286, 3.897, 15.7], [-5.972, 1.943, 15.703], [-4.65, 5.765, 15.775], [-7.295, 3.838, 15.793], [-1.948, 4.817, 17.278], [-3.26, 1.036, 17.4], [-6.002, 4.774, 17.421], [-7.329, 1.027, 17.324], [-0.648, 2.908, 17.4], [-4.629, 2.902, 17.374], [-5.984, 1.961, 19.001], [-3.291, 3.877, 18.977], [-0.647, 5.75, 18.983], [-4.644, 5.742, 19.0], [-1.952, 1.983, 18.976], [-7.33, 3.86, 18.988], [-5.964, 4.814, 20.585], [-3.308, 1.019, 20.581], [-0.636, 2.909, 20.588], [-4.634, 2.9, 20.616], [-1.986, 4.8, 20.608], [-7.315, 1.029, 20.592]]}}, {"contact_face": "(100)", "contact_strains_percent": [1.0, -4.8], "area_angstrom2": 91.0, "formula": "As60Ga60N54Zr54", "electron_barrier_eV": 0.77, "hole_barrier_eV": 0.46, "interface_energy_J_per_m2": 1.22, "k_mesh": [4, 2, 1], "largest_force_eV_per_angstrom": 0.069, "relaxation_settled": true, "thickest_mixed_layer_angstrom": 0.0, "contact_atoms": 108, "contact_atoms_over_3.6_angstrom_from_the_semiconductors": 72, "structure_from_the_learned_potential": {"lattice_angstrom": [[4.01, 5.671, 0.0], [-12.029, 5.671, 0.0], [-3.127, 3.39, 45.283]], "species": ["N", "N", "N", "Zr", "Zr", "N", "Zr", "Zr", "Zr", "Zr", "N", "Zr", "Zr", "Zr", "N", "N", "N", "N", "N", "N", "N", "N", "N", "N", "N", "Zr", "N", "Zr", "N", "Zr", "Zr", "Zr", "Zr", "Zr", "Zr", "Zr", "As", "As", "As", "Ga", "Ga", "Ga", "Ga", "As", "Ga", "Ga", "As", "Ga", "As", "As", "Ga", "As", "As", "As", "As", "As", "Ga", "Ga", "Ga", "Ga", "Ga", "Ga", "Ga", "Ga", "As", "As", "As", "As", "Ga", "As", "Ga", "As", "Ga", "As", "Ga", "As", "Ga", "As", "Ga", "As", "Ga", "As", "Ga", "As", "Ga", "As", "Ga", "As", "Ga", "As", "Ga", "As", "Ga", "As", "Ga", "As", "Ga", "As", "Ga", "As", "Ga", "As", "Ga", "As", "Ga", "As", "Ga", "As", "Ga", "As", "Ga", "As", "Ga", "As", "Ga", "As", "Ga", "As", "Ga", "As", "Ga", "As", "Ga", "As", "As", "As", "As", "As", "Ga", "Ga", "Ga", "Ga", "Ga", "Ga", "Ga", "Ga", "As", "As", "As", "As", "As", "Ga", "As", "As", "As", "Ga", "Ga", "Ga", "Ga", "Ga", "Ga", "As", "As", "As", "Ga", "As", "Zr", "Zr", "Zr", "Zr", "Zr", "N", "Zr", "Zr", "Zr", "Zr", "N", "N", "N", "N", "N", "N", "N", "N", "N", "N", "N", "Zr", "Zr", "N", "Zr", "N", "Zr", "Zr", "Zr", "N", "Zr", "Zr", "Zr", "N", "N", "N", "N", "N", "N", "N", "N", "N", "N", "N", "N", "Zr", "Zr", "Zr", "Zr", "Zr", "Zr", "Zr", "Zr", "Zr", "N", "N", "N", "N", "N", "N", "N", "N", "N", "Zr", "Zr", "Zr", "Zr", "Zr", "Zr", "Zr", "Zr", "Zr"], "cartesian_positions_angstrom": [[-7.473, 7.378, -19.166], [-4.358, 6.756, -19.154], [1.881, 5.488, -19.101], [-9.24, 6.127, -19.198], [-0.366, 1.063, -19.18], [1.438, 2.334, -19.098], [-8.81, 9.27, -19.164], [0.545, 7.367, -19.168], [-2.593, 8.01, -19.178], [-3.023, 4.883, -19.161], [-7.925, 4.238, -19.101], [-6.13, 5.524, -19.166], [-5.711, 8.614, -19.161], [0.117, 4.247, -19.148], [-1.678, 2.969, -19.071], [-7.034, 10.527, -19.071], [-1.237, 6.124, -19.064], [-4.802, 3.614, -19.033], [-9.257, 6.122, -17.031], [-0.354, 1.092, -16.982], [-2.631, 8.062, -16.982], [-6.114, 5.521, -16.958], [0.513, 7.413, -16.935], [-2.965, 4.837, -16.929], [-8.792, 9.233, -16.92], [-7.926, 4.224, -16.848], [0.148, 4.181, -16.891], [1.464, 2.342, -16.816], [-5.73, 8.654, -16.889], [-1.67, 2.932, -16.798], [-7.05, 10.531, -16.778], [-4.796, 3.622, -16.764], [-1.223, 6.124, -16.681], [1.89, 5.519, -16.39], [-4.349, 6.737, -16.369], [-7.477, 7.304, -16.356], [-9.955, 7.185, -14.157], [-1.865, 1.746, -14.118], [-2.107, 7.019, -14.103], [-8.032, 11.343, -14.127], [-8.051, 5.463, -14.13], [-4.215, 5.315, -14.008], [0.127, 5.864, -14.005], [-6.04, 7.087, -13.98], [-9.993, 8.525, -12.09], [-2.056, 8.406, -12.031], [-8.017, 9.984, -12.07], [-6.034, 8.559, -12.029], [0.068, 4.334, -12.076], [-8.013, 4.235, -12.028], [-1.938, 2.908, -11.969], [-4.054, 4.153, -11.929], [-10.015, 7.103, -10.064], [-6.031, 7.106, -10.035], [-2.022, 7.032, -10.014], [-1.97, 1.428, -10.017], [-7.994, 11.34, -10.033], [-8.02, 5.678, -10.03], [0.031, 5.677, -10.03], [-4.055, 5.664, -9.985], [-10.014, 8.498, -8.035], [-2.019, 8.493, -8.025], [-6.019, 8.505, -8.018], [-1.991, 2.844, -8.013], [-8.023, 4.252, -8.026], [-8.015, 9.927, -8.022], [0.016, 4.257, -8.023], [-4.02, 4.232, -8.004], [-8.019, 5.671, -6.015], [-6.015, 7.088, -6.015], [-4.01, 5.671, -6.015], [-2.005, 7.088, -6.015], [0.0, 0.0, -6.015], [-10.024, 7.088, -6.015], [0.0, 5.671, -6.015], [-2.005, 1.418, -6.015], [-6.015, 8.506, -4.01], [-8.019, 4.253, -4.01], [-6.015, 2.835, -4.01], [-4.01, 4.253, -4.01], [2.005, 2.835, -4.01], [-8.019, 9.924, -4.01], [-2.005, 2.835, -4.01], [0.0, 4.253, -4.01], [-8.019, 5.671, -2.005], [-6.015, 7.088, -2.005], [-4.01, 5.671, -2.005], [-2.005, 7.088, -2.005], [-12.029, 5.671, -2.005], [-10.024, 7.088, -2.005], [0.0, 5.671, -2.005], [-2.005, 1.418, -2.005], [-6.015, 8.506, 0.0], [-8.019, 4.253, 0.0], [-6.015, 2.835, 0.0], [-4.01, 4.253, 0.0], [2.005, 2.835, 0.0], [-8.019, 9.924, 0.0], [-2.005, 2.835, 0.0], [0.0, 4.253, 0.0], [-8.019, 5.671, 2.005], [-6.015, 7.088, 2.005], [-4.01, 5.671, 2.005], [-2.005, 7.088, 2.005], [0.0, 0.0, 2.005], [-10.024, 7.088, 2.005], [0.0, 5.671, 2.005], [-2.005, 1.418, 2.005], [-6.015, 8.506, 4.01], [-8.019, 4.253, 4.01], [-6.015, 2.835, 4.01], [-4.01, 4.253, 4.01], [-10.024, 8.506, 4.01], [-8.019, 9.924, 4.01], [-2.005, 2.835, 4.01], [0.0, 4.253, 4.01], [-8.019, 5.671, 6.015], [-6.015, 7.088, 6.015], [-4.01, 5.671, 6.015], [-2.005, 7.088, 6.015], [0.0, 0.0, 6.015], [-10.024, 7.088, 6.015], [0.0, 5.671, 6.015], [-2.005, 1.418, 6.015], [-0.013, 4.236, 8.008], [-8.019, 4.248, 8.017], [-4.019, 4.247, 8.022], [-8.006, 9.933, 8.03], [-10.014, 8.52, 8.007], [-2.022, 2.824, 8.023], [-6.011, 8.498, 8.031], [-2.012, 8.494, 8.034], [-0.05, 5.669, 9.99], [-8.005, 5.65, 10.028], [-8.0, 11.375, 10.022], [-4.016, 5.651, 10.038], [-9.987, 7.105, 10.012], [-2.034, 1.378, 10.02], [-6.016, 7.082, 10.048], [-2.034, 7.094, 10.059], [-0.062, 4.172, 11.942], [-9.973, 8.604, 11.947], [-8.021, 4.267, 12.052], [-4.03, 4.246, 12.05], [-7.954, 10.019, 12.073], [-2.079, 2.776, 12.027], [-6.006, 8.505, 12.055], [-2.014, 8.498, 12.1], [-8.012, 5.761, 13.979], [-11.922, 5.869, 14.003], [-0.139, 5.313, 14.042], [-2.143, 1.324, 14.05], [-9.865, 7.431, 14.087], [-2.032, 7.089, 14.12], [-4.088, 5.474, 14.173], [-5.946, 7.202, 14.152], [0.072, 6.954, 16.304], [-6.584, 5.162, 16.42], [-9.718, 5.744, 16.447], [-0.849, 0.712, 16.715], [-2.994, 7.623, 16.755], [-4.316, 9.493, 16.87], [-9.273, 8.839, 16.762], [-0.365, 3.868, 16.791], [-6.126, 8.243, 16.81], [-3.492, 4.457, 16.844], [-7.438, 10.078, 16.89], [1.449, 5.084, 16.916], [-7.942, 6.985, 16.938], [-5.264, 3.222, 16.931], [0.92, 1.978, 16.932], [-2.191, 2.611, 16.942], [-1.686, 5.742, 16.978], [-4.815, 6.382, 17.01], [-9.264, 8.875, 19.033], [-0.362, 3.851, 19.056], [-0.807, 0.691, 19.061], [-4.35, 9.54, 19.136], [-7.472, 10.149, 19.131], [-3.024, 7.627, 19.082], [-7.936, 6.967, 19.157], [-6.14, 8.25, 19.088], [1.417, 5.12, 19.157], [-2.164, 2.573, 19.175], [0.978, 1.938, 19.161], [-3.479, 4.481, 19.108], [-1.673, 5.752, 19.182], [-5.262, 3.215, 19.179], [-4.823, 6.357, 19.191], [-9.71, 5.729, 19.063], [-6.592, 5.105, 19.116], [0.088, 6.996, 19.169], [-4.365, 9.515, 21.47], [-4.812, 6.364, 21.507], [-5.257, 3.213, 21.48], [-7.48, 10.142, 21.448], [-7.927, 6.99, 21.483], [1.426, 5.105, 21.457], [0.984, 1.949, 21.476], [-1.692, 5.734, 21.497], [-2.138, 2.581, 21.49], [-9.264, 8.881, 21.462], [-9.713, 5.733, 21.49], [-6.148, 8.258, 21.482], [-0.354, 3.841, 21.476], [-0.8, 0.689, 21.473], [-3.477, 4.473, 21.498], [0.09, 6.993, 21.524], [-6.6, 5.105, 21.519], [-3.03, 7.628, 21.501], [-6.148, 8.257, 23.799], [-6.591, 5.102, 23.81], [-3.029, 7.624, 23.811], [-9.265, 8.886, 23.782], [-9.712, 5.732, 23.786], [-0.352, 3.841, 23.771], [-0.798, 0.689, 23.797], [-3.474, 4.472, 23.794], [0.092, 6.99, 23.821], [0.983, 1.95, 23.776], [-7.484, 10.144, 23.754], [-7.928, 6.995, 23.793], [-2.14, 2.58, 23.788], [1.432, 5.102, 23.75], [-5.262, 3.214, 23.778], [-1.693, 5.737, 23.798], [-4.366, 9.515, 23.794], [-4.813, 6.366, 23.81]]}, "structure_relaxed_in_r2scan": {"lattice_angstrom": [[4.01, 5.671, 0.0], [-12.029, 5.671, 0.0], [-3.132, 3.374, 45.246]], "species": ["N", "N", "N", "Zr", "Zr", "N", "Zr", "Zr", "Zr", "Zr", "N", "Zr", "Zr", "Zr", "N", "N", "N", "N", "N", "N", "N", "N", "N", "N", "N", "Zr", "N", "Zr", "N", "Zr", "Zr", "Zr", "Zr", "Zr", "Zr", "Zr", "As", "As", "As", "Ga", "Ga", "Ga", "Ga", "As", "Ga", "Ga", "As", "Ga", "As", "As", "Ga", "As", "As", "As", "As", "As", "Ga", "Ga", "Ga", "Ga", "Ga", "Ga", "Ga", "Ga", "As", "As", "As", "As", "Ga", "As", "Ga", "As", "Ga", "As", "Ga", "As", "Ga", "As", "Ga", "As", "Ga", "As", "Ga", "As", "Ga", "As", "Ga", "As", "Ga", "As", "Ga", "As", "Ga", "As", "Ga", "As", "Ga", "As", "Ga", "As", "Ga", "As", "Ga", "As", "Ga", "As", "Ga", "As", "Ga", "As", "Ga", "As", "Ga", "As", "Ga", "As", "Ga", "As", "Ga", "As", "Ga", "As", "Ga", "As", "As", "As", "As", "As", "Ga", "Ga", "Ga", "Ga", "Ga", "Ga", "Ga", "Ga", "As", "As", "As", "As", "As", "Ga", "As", "As", "As", "Ga", "Ga", "Ga", "Ga", "Ga", "Ga", "As", "As", "As", "Ga", "As", "Zr", "Zr", "Zr", "Zr", "Zr", "N", "Zr", "Zr", "Zr", "Zr", "N", "N", "N", "N", "N", "N", "N", "N", "N", "N", "N", "Zr", "Zr", "N", "Zr", "N", "Zr", "Zr", "Zr", "N", "Zr", "Zr", "Zr", "N", "N", "N", "N", "N", "N", "N", "N", "N", "N", "N", "N", "Zr", "Zr", "Zr", "Zr", "Zr", "Zr", "Zr", "Zr", "Zr", "N", "N", "N", "N", "N", "N", "N", "N", "N", "Zr", "Zr", "Zr", "Zr", "Zr", "Zr", "Zr", "Zr", "Zr"], "cartesian_positions_angstrom": [[-7.47, 7.399, -19.149], [-4.344, 6.78, -19.128], [1.888, 5.502, -19.107], [-9.236, 6.141, -19.158], [-0.358, 1.091, -19.134], [1.438, 2.346, -19.09], [-8.802, 9.281, -19.144], [0.547, 7.402, -19.127], [-2.59, 8.04, -19.134], [-3.001, 4.886, -19.118], [-7.914, 4.254, -19.091], [-6.117, 5.534, -19.141], [-5.694, 8.64, -19.148], [0.124, 4.253, -19.109], [-1.669, 2.997, -19.05], [-7.023, 10.55, -19.064], [-1.228, 6.139, -19.061], [-4.796, 3.633, -19.01], [-9.235, 6.14, -17.001], [-0.356, 1.089, -16.949], [-2.629, 8.091, -16.963], [-6.105, 5.553, -16.925], [0.534, 7.42, -16.893], [-2.965, 4.859, -16.904], [-8.788, 9.247, -16.889], [-7.935, 4.268, -16.839], [0.168, 4.185, -16.883], [1.49, 2.34, -16.803], [-5.725, 8.664, -16.88], [-1.659, 2.928, -16.733], [-7.054, 10.535, -16.784], [-4.8, 3.666, -16.713], [-1.211, 6.151, -16.68], [1.893, 5.531, -16.355], [-4.342, 6.772, -16.364], [-7.446, 7.329, -16.368], [-9.936, 7.189, -14.145], [-1.851, 1.728, -14.122], [-2.164, 6.92, -14.11], [-8.011, 11.359, -14.122], [-8.035, 5.446, -14.134], [-4.242, 5.245, -14.022], [0.096, 5.815, -14.035], [-6.033, 7.081, -14.015], [-9.983, 8.52, -12.089], [-2.086, 8.368, -12.054], [-8.009, 9.986, -12.056], [-6.03, 8.546, -12.045], [0.067, 4.315, -12.065], [-8.014, 4.23, -12.015], [-1.947, 2.895, -11.966], [-4.077, 4.102, -11.923], [-10.01, 7.107, -10.059], [-6.03, 7.1, -10.042], [-2.04, 7.017, -10.019], [-1.972, 1.425, -10.011], [-7.992, 11.342, -10.026], [-8.019, 5.671, -10.025], [0.022, 5.681, -10.027], [-4.067, 5.636, -9.994], [-10.011, 8.498, -8.033], [-2.027, 8.483, -8.032], [-6.017, 8.501, -8.023], [-1.996, 2.845, -8.013], [-8.023, 4.254, -8.021], [-8.012, 9.93, -8.018], [0.017, 4.259, -8.024], [-4.028, 4.229, -8.001], [-8.019, 5.671, -6.015], [-6.015, 7.088, -6.015], [-4.01, 5.671, -6.015], [-2.005, 7.088, -6.015], [0.0, 0.0, -6.015], [-10.024, 7.088, -6.015], [0.0, 5.671, -6.015], [-2.005, 1.418, -6.015], [-6.015, 8.506, -4.01], [-8.019, 4.253, -4.01], [-6.015, 2.835, -4.01], [-4.01, 4.253, -4.01], [2.005, 2.835, -4.01], [-8.019, 9.924, -4.01], [-2.005, 2.835, -4.01], [0.0, 4.253, -4.01], [-8.019, 5.671, -2.005], [-6.015, 7.088, -2.005], [-4.01, 5.671, -2.005], [-2.005, 7.088, -2.005], [-12.029, 5.671, -2.005], [-10.024, 7.088, -2.005], [0.0, 5.671, -2.005], [-2.005, 1.418, -2.005], [-6.015, 8.506, 0.0], [-8.019, 4.253, 0.0], [-6.015, 2.835, 0.0], [-4.01, 4.253, 0.0], [2.005, 2.835, 0.0], [-8.019, 9.924, 0.0], [-2.005, 2.835, 0.0], [0.0, 4.253, 0.0], [-8.019, 5.671, 2.005], [-6.015, 7.088, 2.005], [-4.01, 5.671, 2.005], [-2.005, 7.088, 2.005], [0.0, 0.0, 2.005], [-10.024, 7.088, 2.005], [0.0, 5.671, 2.005], [-2.005, 1.418, 2.005], [-6.015, 8.506, 4.01], [-8.019, 4.253, 4.01], [-6.015, 2.835, 4.01], [-4.01, 4.253, 4.01], [-10.024, 8.506, 4.01], [-8.019, 9.924, 4.01], [-2.005, 2.835, 4.01], [0.0, 4.253, 4.01], [-8.019, 5.671, 6.015], [-6.015, 7.088, 6.015], [-4.01, 5.671, 6.015], [-2.005, 7.088, 6.015], [0.0, 0.0, 6.015], [-10.024, 7.088, 6.015], [0.0, 5.671, 6.015], [-2.005, 1.418, 6.015], [-0.014, 4.236, 8.004], [-8.013, 4.252, 8.017], [-4.015, 4.255, 8.019], [-8.003, 9.938, 8.031], [-10.014, 8.522, 8.008], [-2.023, 2.82, 8.025], [-6.008, 8.5, 8.029], [-2.005, 8.495, 8.033], [-0.049, 5.655, 9.993], [-8.002, 5.656, 10.027], [-7.995, 11.378, 10.027], [-4.008, 5.657, 10.034], [-9.981, 7.113, 10.015], [-2.036, 1.37, 10.019], [-6.009, 7.09, 10.046], [-2.023, 7.1, 10.058], [-0.062, 4.147, 11.932], [-9.965, 8.607, 11.954], [-8.004, 4.272, 12.051], [-4.018, 4.255, 12.035], [-7.946, 10.024, 12.086], [-2.083, 2.758, 12.03], [-5.995, 8.517, 12.05], [-1.994, 8.499, 12.102], [-8.021, 5.766, 13.999], [-11.939, 5.913, 14.018], [-0.175, 5.286, 14.044], [-2.196, 1.316, 14.071], [-9.864, 7.412, 14.104], [-2.028, 7.104, 14.123], [-4.057, 5.488, 14.178], [-5.938, 7.186, 14.132], [0.084, 6.97, 16.286], [-6.585, 5.142, 16.405], [-9.708, 5.759, 16.549], [-0.875, 0.744, 16.719], [-2.963, 7.598, 16.762], [-4.306, 9.485, 16.878], [-9.287, 8.848, 16.718], [-0.37, 3.893, 16.799], [-6.12, 8.229, 16.755], [-3.493, 4.445, 16.83], [-7.424, 10.05, 16.847], [1.438, 5.094, 16.877], [-7.911, 6.974, 16.908], [-5.266, 3.238, 16.895], [0.929, 1.979, 16.914], [-2.219, 2.617, 16.938], [-1.679, 5.762, 16.963], [-4.828, 6.371, 17.0], [-9.263, 8.886, 19.016], [-0.362, 3.847, 19.049], [-0.795, 0.694, 19.079], [-4.347, 9.527, 19.11], [-7.468, 10.144, 19.078], [-3.032, 7.625, 19.088], [-7.931, 6.976, 19.114], [-6.143, 8.257, 19.087], [1.431, 5.109, 19.129], [-2.165, 2.59, 19.146], [0.975, 1.958, 19.114], [-3.472, 4.487, 19.101], [-1.677, 5.753, 19.157], [-5.264, 3.22, 19.157], [-4.818, 6.359, 19.146], [-9.713, 5.728, 19.019], [-6.591, 5.103, 19.126], [0.09, 7.002, 19.168], [-4.363, 9.524, 21.469], [-4.819, 6.368, 21.501], [-5.257, 3.215, 21.481], [-7.482, 10.148, 21.435], [-7.927, 6.992, 21.471], [1.426, 5.118, 21.46], [0.989, 1.95, 21.475], [-1.689, 5.744, 21.5], [-2.137, 2.578, 21.492], [-9.266, 8.886, 21.424], [-9.705, 5.731, 21.45], [-6.153, 8.265, 21.452], [-0.346, 3.842, 21.412], [-0.793, 0.696, 21.445], [-3.476, 4.478, 21.453], [0.091, 6.997, 21.498], [-6.595, 5.109, 21.504], [-3.034, 7.636, 21.459], [-6.152, 8.267, 23.77], [-6.59, 5.101, 23.787], [-3.028, 7.631, 23.781], [-9.26, 8.895, 23.743], [-9.706, 5.73, 23.755], [-0.349, 3.848, 23.736], [-0.8, 0.686, 23.75], [-3.479, 4.474, 23.768], [0.092, 6.996, 23.783], [0.99, 1.952, 23.807], [-7.484, 10.152, 23.758], [-7.928, 7.002, 23.799], [-2.133, 2.58, 23.798], [1.431, 5.103, 23.749], [-5.259, 3.216, 23.77], [-1.693, 5.739, 23.813], [-4.363, 9.516, 23.796], [-4.816, 6.372, 23.823]]}}], "notes_on_the_results": {"notes": ["the search could add or remove atoms at the chemical potentials given, as if from a reservoir, and the interface energy includes what that gained; had the two crystals been their only source, with pure elements left over, the same cells would give 2.09 J/m², or less if those elements reacted in turn", "the calculated gap is 0.2 to 0.4 eV narrower than the measured one"]}, "run_times": ["structure search with the learned potential PET-MAD, 4 runs (95 to 228 atoms): 609 to 1,282 s each on 16 vCPUs (AMD EPYC).", "r²SCAN relaxation in our DFT code, 3 runs (221 to 228 atoms): 255 to 449 s each on 60 vCPUs (AMD EPYC, Intel Xeon).", "r²SCAN single point in our DFT code (222 atoms): 549 s on 60 vCPUs (AMD EPYC).", "r²SCAN single point in our DFT code, 2 runs (221 to 228 atoms): 172 to 269 s each on 60 vCPUs (AMD EPYC, Intel Xeon).", "r²SCAN relaxation in our DFT code (95 atoms): 59 s on 16 vCPUs (AMD EPYC).", "r²SCAN single point in our DFT code (95 atoms): 149 s on 16 vCPUs (Intel Xeon)."]}